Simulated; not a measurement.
{"formula": "GdYO2", "space_group": "P6_3/mmc", "property": "orbital make-up of the electronic states", "method": {"name": "r²SCAN, with Löwdin's projections of the states", "program": "our DFT code", "known_error": "In our tests on 61 crystals, our DFT code and VASP agreed within 0.05 eV on a centre and 1 point on a share nine times in ten, but another choice of orbitals often changes a share by 10 to 60% of itself, and typically moves a centre by 0.1 eV, or by 0.3 for an early metal's d and 0.7 for a metal's p."}, "notes": ["Our DFT code projects the states on free atoms' orbitals, made orthogonal by Löwdin's method, and our own script averages over energy, so counts and shares are approximate.", "A shell's centre is the mean energy of the middle 80% of its filled states, over all its element's atoms, and its marks are the means around their 10% and 90% points. Its count includes its share of the bonds, so a formally empty shell has one too.", "What a shell has below the lowest energy that is counted, as in the 2s bands of N, O and F, is left out, so its count can be short.", "r²SCAN puts Gd's filled 4f states about 3 eV too high, and its empty ones too low.", "Energies are from the Fermi level, and states are counted down to −12 eV. A shell may have gaps between its marks, so its centre is a mean and needn't be a level. Weight in a distant band can pull a mark far out, and the centre too.", "Densities of states are of both spins, and are converged to about 5%, except beside narrow peaks and in dips. Those at the Fermi level are averaged over about 0.1 eV, so beside a steep edge they take in its tail.", "The rest of the states lies in shells that aren't named, such as most elements' outer s, or in no orbital, as between the atoms. Most metals' empty p shells aren't projected on, so their neighbours' counts and shares take in part of that weight.", "The d shells of Gd and Y are wide enough to take in part of the neighbours' states, so their weight in the filled states and at the Fermi level can be too high.", "These states are calculated without spin–orbit coupling, which would split Gd 4f.", "The remaining notes are on the crystal's structure and ground state.", "Without a U, r²SCAN can turn an insulating oxide or halide with moments into a metal.", "r²SCAN can choose the wrong magnetic order in a metal."], "values": {"filled_shells": {"Gd 5d": {"electrons_per_atom": 1.8, "centre_eV": -2.39, "lower_mark_eV": -5.8, "upper_mark_eV": -0.5}, "Gd 4f": {"electrons_per_atom": 7.0, "centre_eV": -5.49, "lower_mark_eV": -5.7, "upper_mark_eV": -5.1}, "Y 4d": {"electrons_per_atom": 1.2, "centre_eV": -5.53, "lower_mark_eV": -6.4, "upper_mark_eV": -3.1}, "O 2p": {"electrons_per_atom": 4.9, "centre_eV": -5.18, "lower_mark_eV": -6.3, "upper_mark_eV": -4.1}}, "states_at_the_fermi_level_per_eV_per_atom": 0.07, "mean_states_per_eV_per_atom_in_ranges_from_the_fermi_level": {"−1.5 to 0 eV": 0.22, "−0.3 to 0 eV": 0.078, "0 to 0.3 eV": 0.093, "0 to 1.5 eV": 0.65}, "shares_at_the_fermi_level_percent": {"Gd 5d": 79, "Y 4d": 6, "Gd 4f": 5, "O 2p": 2, "the rest": 8}, "states_at_the_fermi_level_per_eV_per_atom_of_its_element": {"Gd 5d": 0.22, "Gd 4f": 0.014, "Y 4d": 0.016, "O 2p": 0.003}}, "structure": {"cell": {"a": 3.594, "c": 13.1}, "sites": [["Gd", "2c", "1/3", "2/3", 0.25], ["Y", "2a", 0, 0, 0], ["O", "4f", "1/3", "2/3", 0.0794]], "relaxed_in": "r²SCAN", "starting_structure": "a calculated one from the Materials Project"}, "ground_state": {"method": "r²SCAN", "program": "our DFT code", "energy_above_hull_meV_per_atom": 98, "magnetic_order": "antiferromagnetic"}, "notes_on_the_results": {"notes": ["Within 1.5 eV of the Fermi level the density of states, per eV and atom and averaged over about 0.1 eV, is highest (2.71) at the upper end of that range. Within 1.5 eV of the Fermi level it is lowest (0.063) at −0.05 eV."]}, "run_times": {"this_property": ["Our DFT code, r²SCAN single point with density of states (16 atoms, 600 k-points, 3,971-point k-mesh for the density of states, spin-polarised): 13 min on 32 vCPUs (Intel Xeon)."]}}